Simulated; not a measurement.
{"formula": "SrCo2SbN", "space_group": "Cmcm", "property": "band gap", "method": {"name": "HSE06, without phonons or spin–orbit coupling", "program": "dft", "known_error": "In our tests HSE06 left no gap in two magnets that are measured to have one of about 1 eV or more."}, "notes": ["The calculation keeps the crystal's symmetry, so it could miss a gap that needs orbitals or charges to order, or atoms to pair.", "The remaining notes are on the crystal's structure and ground state.", "r²SCAN can give a metal moments that are too large, or that the real one lacks, and can choose the wrong order.", "r²SCAN puts the magnetic metals Cr, Fe and Co too low in energy beside many of their compounds, so this crystal's energy above the hull may be too high."], "caution": "The crystal's structure or ground state is in some doubt; see the notes after the results.", "structure": {"cell": {"a": 4.136, "b": 11.757, "c": 6.935}, "sites": [["Sr", "4c", 0, 0.4482, 0.25], ["Co", "8f", 0, 0.1424, 0.0653], ["Sb", "4c", 0, 0.7277, 0.25], ["N", "4a", 0, 0, 0]], "relaxed_in": "r²SCAN", "starting_structure": "a calculated one from the Alexandria database"}, "values": {"band_gap_eV": 0.0}, "ground_state": {"method": "r²SCAN", "program": "dft", "energy_above_hull_meV_per_atom": 66, "band_gap_eV": 0.0, "band_gap_with_spin_orbit_eV": 0.0, "magnetic_order": "antiferromagnetic"}, "notes_on_the_results": {"notes": ["The valence and conduction bands overlap, by at least 0.49 eV.", "The remaining notes are on the crystal's structure and ground state.", "In its magnetic order, a distortion strains the crystal by up to 0.4% and shifts atoms by up to 0.03 Å, which is averaged out in the structure that is given."]}, "run_times": {"this_property": ["HSE06 single point with band energies (20 atoms, 48 k-points, bands at 12 k-points, spin-polarised): 99 min on 16 vCPUs (AMD EPYC).", "HSE06 single point with band energies (20 atoms, 48 k-points, bands at 12 k-points, spin-polarised): 16 min on 32 vCPUs (AMD EPYC).", "PBEsol+U single point, 2 runs (20 atoms, 12 k-points, spin-polarised): 14 to 17 s each on 4 vCPUs (AMD EPYC).", "PBEsol+U search for the lowest filling of the orbitals (20 atoms, 12 k-points, spin-polarised, light settings): 62 s on 4 vCPUs (AMD EPYC).", "Together these used 35 vCPU-hours."]}}